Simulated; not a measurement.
{"formula": "Pd8Cu3", "space_group": "C2/m", "property": "Bader charges", "method": {"name": "r²SCAN, with Bader's analysis of the density", "program": "our DFT code", "known_error": "In our tests on over 100 crystals, our DFT code's and VASP's mean charges of an element differed by 0.01 e in the median, and by about 0.3 e at most, in perchlorates, where our DFT code's match a calculation with all the electrons."}, "notes": ["A Bader charge is not an oxidation state: in a salt it's usually smaller, and in an alloy it also counts how the atoms share the space.", "Our own script averages the atoms' charges, and gives any maximum of the density on a bond between two like atoms of a non-metal or metalloid to those atoms.", "Electrons between the atoms, as in an electride, count as an atom's unless the density has a maximum there."], "caution": "The crystal's structure or ground state is in some doubt; see the notes after the results.", "values": {"mean_charges_e": {"Pd": -0.11, "Cu": 0.28}, "mean_basin_volumes_Å3": {"Pd": 15.2, "Cu": 11.2}}, "structure": {"cell": {"a": 8.642, "b": 3.796, "c": 9.779, "beta": 104.89}, "sites": [["Pd", "4i", 0.1838, 0, 0.2732], ["Pd", "4i", 0.2727, 0, 0.9093], ["Pd", "4i", 0.3668, 0, 0.5448], ["Pd", "4i", 0.4556, 0, 0.1824], ["Cu", "2a", 0, 0, 0], ["Cu", "4i", 0.0897, 0, 0.6341]], "relaxed_in": "r²SCAN", "starting_structure": "a calculated one from the Alexandria database"}, "ground_state": {"method": "r²SCAN", "program": "our DFT code", "energy_above_hull_meV_per_atom": 12, "magnetic_order": "ferromagnetic", "kind_of_order_is_decided_in_this_method": false}, "notes_on_the_results": {"notes": ["The remaining notes are on the crystal's structure and ground state.", "The magnetic order is undecided, since the lowest states are too close to rank with confidence. DFT often gives a metal weak moments that the real one lacks, so this one's may not be real."]}, "run_times": {"this_property": ["Our DFT code, r²SCAN single point with Bader charges (11 atoms, 540 k-points, spin-polarised): 74 s on 16 vCPUs (AMD EPYC)."]}}